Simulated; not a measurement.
{"formula": "AgAu4", "space_group": "I4/m", "property": "Mössbauer parameters", "of": {"nucleus": "197Au"}, "method": {"name": "r²SCAN", "program": "dft", "known_error": "Those of linear gold(I) were 11 to 38% too small, and those of square-planar gold(III) up to 1.9 mm/s off, most of all where the measured one is near zero."}, "notes": ["Spin–orbit coupling is left out, which can move the gradients at and beside Au. In our tests it moved some heavy elements' by next to nothing, and Bi's in Bi₂Se₃ by over half.", "Where the asymmetry is near 1, the signs and Vzz's axis say little."], "values": {"sites": {"Au": {"isomer_shift_mm_per_s": null, "quadrupole_splitting_mm_per_s": -0.2, "Vzz_1e21_V_per_m2": -1.66, "asymmetry": 0.97, "Vzz_axis": "at right angles to c"}}}, "structure": {"cell": {"a": 6.509, "c": 4.124}, "sites": [["Ag", "2a", 0, 0, 0], ["Au", "8h", 0.2004, 0.3997, 0]], "relaxed_in": "r²SCAN", "starting_structure": "a calculated one from the Alexandria database"}, "ground_state": {"method": "r²SCAN", "program": "dft", "energy_above_hull_meV_per_atom": 4, "magnetic_order": "none"}, "notes_on_the_results": {"notes": ["The parameters are for atoms at rest. Velocities are for the γ ray of 77.3 keV. The splitting has the sign of eQVzz, for the ground level's tabulated quadrupole moment Q of +547 mb (Stone, IAEA, INDC(NDS)-0833, 2021).", "At Au the isomer shift comes out as −0.36 mm/s.", "At Au, a coarser mesh of k-points changes the quadrupole splitting by 0.01 mm/s.", "By Löwdin's projections in the DFT code, Au's d orbitals hold 9.79 electrons, and dxy + dx²−y² − (dxz + dyz)/2 − dz² is +0.01, with z along the axis of Vzz. These counts move charge from anions to cations, so they compare only between sites with like neighbours, and to about 0.03 electron. A positive imbalance makes Vzz more positive, but uneven p orbitals, which aren't counted, often outweigh it.", "The isomer shift is against a source in Pt, from the density at the nucleus by a straight line that is fitted to the measured shifts of 12 sites. It misses those by nearly a fifth of their range, so the shift isn't given as a value."]}, "run_times": {"this_property": ["r²SCAN single point with electric field gradients (5 atoms, 4,860 k-points): 1.9 min on 4 vCPUs (Intel Xeon).", "r²SCAN single point with electric field gradients on a coarser k-mesh as a check (5 atoms, 2,592 k-points): 16 s on 4 vCPUs (Intel Xeon).", "r²SCAN single point (5 atoms, 1,215 k-points): 16 s on 4 vCPUs (AMD EPYC).", "Together these used 9.9 vCPU-minutes."]}}